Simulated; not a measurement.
{"formula": "Mg3Ni2RhIn3", "space_group": "P-62m", "property": "orbital make-up of the electronic states", "method": {"name": "r²SCAN, with Löwdin's projections of the states", "program": "our DFT code", "known_error": "In our tests on 61 crystals, our DFT code and VASP agreed within 0.05 eV on a centre and 1 point on a share nine times in ten, but another choice of orbitals often changes a share by 10 to 60% of itself, and typically moves a centre by 0.1 eV, or by 0.3 for an early metal's d and 0.7 for a metal's p."}, "notes": ["Our DFT code projects the states on free atoms' orbitals, made orthogonal by Löwdin's method, and our own script averages over energy, so counts and shares are approximate.", "A shell's centre is the mean energy of the middle 80% of its filled states, over all its element's atoms, and its marks are the means around their 10% and 90% points. Its count includes its share of the bonds, so a formally empty shell has one too.", "Energies are from the Fermi level, and states are counted down to −12 eV, or −17 for In 5s and In 5p. A shell may have gaps between its marks, so its centre is a mean and needn't be a level. Weight in a distant band can pull a mark far out, and the centre too.", "Densities of states are of both spins, and are converged to about 5%, except beside narrow peaks and in dips. Those at the Fermi level are averaged over about 0.1 eV, so beside a steep edge they take in its tail.", "The rest of the states lies in shells that aren't named, such as most elements' outer s, or in no orbital, as between the atoms. Most metals' empty p shells aren't projected on, so their neighbours' counts and shares take in part of that weight.", "These states are calculated without spin–orbit coupling, which would split In 5p."], "values": {"filled_shells": {"Ni 3d": {"electrons_per_atom": 9.0, "centre_eV": -1.47, "lower_mark_eV": -2.4, "upper_mark_eV": -0.7}, "Rh 4d": {"electrons_per_atom": 8.8, "centre_eV": -2.22, "lower_mark_eV": -3.5, "upper_mark_eV": -1.2}, "In 5s": {"electrons_per_atom": 1.3, "centre_eV": -5.95, "lower_mark_eV": -8.5, "upper_mark_eV": -2.0}, "In 5p": {"electrons_per_atom": 2.7, "centre_eV": -3.22, "lower_mark_eV": -6.6, "upper_mark_eV": -0.6}}, "states_at_the_fermi_level_per_eV_per_atom": 0.45, "mean_states_per_eV_per_atom_in_ranges_from_the_fermi_level": {"−1.5 to 0 eV": 1.06, "−0.3 to 0 eV": 0.5, "0 to 0.3 eV": 0.38, "0 to 1.5 eV": 0.32}, "shares_at_the_fermi_level_percent": {"In 5p": 33, "Ni 3d": 31, "Rh 4d": 10, "In 5s": 7, "the rest": 19}, "states_at_the_fermi_level_per_eV_per_atom_of_its_element": {"Ni 3d": 0.63, "Rh 4d": 0.4, "In 5s": 0.092, "In 5p": 0.45}}, "structure": {"cell": {"a": 7.523, "c": 3.121}, "sites": [["Mg", "3f", 0.2791, 0, 0], ["Ni", "2c", "1/3", "2/3", 0], ["Rh", "1b", 0, 0, 0.5], ["In", "3g", 0.6185, 0, 0.5]], "relaxed_in": "r²SCAN", "starting_structure": "a calculated one from the Alexandria database"}, "ground_state": {"method": "r²SCAN", "program": "our DFT code", "energy_above_hull_meV_per_atom": 106, "magnetic_order": "none"}, "notes_on_the_results": {"notes": ["Within 1.5 eV of the Fermi level the density of states, per eV and atom and averaged over about 0.1 eV, is highest (3.04) at the lower end of that range. Within 1.5 eV of the Fermi level it is lowest (0.19) at +0.75 eV."]}, "run_times": {"this_property": ["Our DFT code, r²SCAN single point with density of states (9 atoms, 396 k-points, 2,100-point k-mesh for the density of states): 19 s on 16 vCPUs (AMD EPYC)."]}}